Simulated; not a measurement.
{"formula": "Ba3W2O9", "space_group": "R-3c", "property": "quasiparticle band gap", "method": {"name": "G₀W₀ from r²SCAN, without phonons or spin–orbit coupling, but for the values that name the coupling", "program": "dft", "known_error": "In our tests on 47 oxides of early transition metals, G₀W₀ from r²SCAN was nearly always too wide: by 0.3 eV on average against ten band gaps, and by 1.2 against 37 edges of absorption. With Ti, V or Cr that is probably partly because our basis is incomplete."}, "notes": ["For the gap with spin–orbit coupling, each band edge is moved as the coupling moves it in r²SCAN.", "Excitons absorb light below this gap: by some tens of meV in a covalent semiconductor, by up to several tenths of an eV in an oxide, and by 1 to 4 eV where molecular ions or separate groups, such as NO₂⁻ or VO₄³⁻, hold them.", "The DFT code gives the quasiparticle levels, and our own scripts extrapolate them in plane waves and k-points and interpolate them onto a denser mesh of k-points.", "Coordinates of k are in the reciprocal axes of the conventional cell."], "structure": {"cell": {"a": 10.158, "c": 13.996}, "sites": [["Ba", "18e", 0.3291, 0, 0.25], ["W", "12c", 0, 0, 0.145], ["O", "18e", 0.8549, 0, 0.25], ["O", "36f", -0.0014, 0.1604, 0.0897]], "relaxed_in": "r²SCAN", "starting_structure": "a measured one from the Crystallography Open Database"}, "values": {"band_gap_eV": 5.64, "gap_type": "indirect, but nearly direct", "valence_top_at": "Γ", "conduction_bottom_at": "near k = (0.25, 0.25, 0)", "least_direct_gap_eV": 5.69, "least_direct_gap_at": "near k = (0.25, 0, 0)", "numerical_error_eV": 0.07, "quasiparticle_weight_at_valence_top": 0.76, "quasiparticle_weight_at_conduction_bottom": 0.81, "gap_between_the_same_states_in_r²SCAN_eV": 3.93, "gap_between_the_same_states_with_bare_exchange_eV": 14.0, "band_gap_with_spin_orbit_eV": 5.59, "least_direct_gap_with_spin_orbit_eV": 5.63}, "ground_state": {"method": "r²SCAN", "program": "dft", "energy_above_hull_meV_per_atom": 0, "band_gap_eV": 3.93, "band_gap_with_spin_orbit_eV": 3.88, "magnetic_order": "none"}, "notes_on_the_results": {"notes": ["On 16 k-points, with the screening and the empty bands cut off at 100 eV, G₀W₀'s gap is an unconverged 5.47 eV. Extrapolating the mesh, from 8 and 16 points, changes that by 0.00 eV. Extrapolating the basis, by runs with harder PAW files and cutoffs of up to 260 eV on a coarser mesh, and by a remainder that is fitted to higher cutoffs in small cells, changes it by +0.17 eV. An edge lies between the mesh's points, where the correction is interpolated. The numerical error is about ±0.07 eV, mostly from the basis."]}, "run_times": {"this_property": ["G₀W₀@r²SCAN quasiparticle energies with their ground state, 3 runs (28 atoms): from 39 s (4 k-points, 1,059 bands, 100 eV screening cutoff) to 86 s (4 k-points, 1,159 bands, 105 eV screening cutoff) on 4 vCPUs (Intel Xeon), summing to 3.5 min.", "G₀W₀@r²SCAN quasiparticle energies with their ground state, 2 runs (28 atoms): 57 s (16 k-points, 1,059 bands, 100 eV screening cutoff) and 89 s (4 k-points, 2,147 bands, 165 eV screening cutoff) on 16 vCPUs (AMD EPYC).", "G₀W₀@r²SCAN quasiparticle energies with their ground state (28 atoms, 4 k-points, 4,109 bands, 260 eV screening cutoff): 2.2 min on 60 vCPUs (AMD EPYC).", "r²SCAN single point with band energies, 2 runs (28 atoms, 3×3×3 k-mesh): 7 s (bands at 2 k-points) and 8 s (bands at 1 k-point) on 4 vCPUs (AMD EPYC 9R45).", "r²SCAN+SOC single point with band energies (28 atoms, 3×3×3 k-mesh, with a search for the band edges over many further k-points): 25 s on 16 vCPUs (Intel Xeon).", "Together these used 3.2 vCPU-hours."]}}